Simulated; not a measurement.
{"material": "HfO2 with Zr on 75% of the cation sites, with the dopants filling adjacent cation planes in turn, normal to the polar phase's b axis, stress-free", "series": ["HfO2 with n Zr on cation sites, in a cell of 32 formula units, with the dopants filling adjacent cation planes in turn, normal to the polar phase's b axis, stress-free: the number n changes", "HfO2 with 24 Zr on cation sites, in a cell of 32 formula units, stress-free: the dopants' arrangement changes"], "method": "Plane-wave PAW DFT in our DFT code, with static nuclei, in a neutral periodic cell of 32 formula units, Zr24Hf8O64. Structures were searched with the learned potential PET-MAD, which also proposed the steps, and relaxed on r²SCAN+rVV10's forces at the k-point (¼, ¼, ¼). Values in r²SCAN, PBEsol and LDA are each relaxed again in that functional, on its own lattice, and HSE06's are single points on the r²SCAN+rVV10 structures. Energies, gaps and charges are taken on four k-points that include Γ, after a search for lower electronic states, which also tries spin in the main method, and in the others if the gap is narrow. A gap is between the last filled and the first empty level there, a defect's included. The smooth cutoff is centred at 570 eV, or 510 eV in HSE06. The cell's edges are free and its angles held. The polar phase's long axis is a, its polar and spacer layers alternate along b, and its polar axis is c. Space groups are those of the pure oxides. The starting state was tested for a plateau by relaxing its atoms further, towards 0.001 eV/Å, and then its cell if they moved, and any fall of over 0.5 meV per formula unit was kept. The reversed states and any minimum on a route weren't tested so. Coordinations are Hoppe's effective ones, with their weighted bond lengths. The dopants' and vacancies' sites aren't searched again in the reversed state, so it can differ in energy. Uniform reversal is a climbing elastic band on which the rows of anions along c are held in step, as is the ions' net shift along a and b. The atoms are otherwise free. A barrier is its top over the starting state. That top wasn't tested for a second unstable direction, so a lower way may lie beside it. The polarisation is half the charge that a reversal moves along c, by Berry phases. Those phases, and the images' and the reversed state's energies, are at (¼, ¼, ¼). The steepest slope is the field along c at which the band's own path would run downhill throughout. Nothing is relaxed in a field, so it only estimates the intrinsic coercive field. Real films switch by nuclei and moving walls, at lower fields. The free path holds no atoms, and its barrier depends on the cell's size. It was searched with PET-MAD, on which its way between the saddles rests. The other methods have only the saddle that is highest in the main one.", "known_errors": ["The checks against measurements give mean differences, for r²SCAN+rVV10 unless another method is named. Our marks were set beforehand. A value's is in brackets, and changes between compositions or stresses have to be within 50% of their size, with 80% going the right way.", "The polarisation by the tetragonal route, against spontaneous ones inferred from Y-doped HfO2 films: 12% off on 3 values (mark 20%). This met our marks.", "That polarisation, against √3 times the remanent one of (111) HfO2 films with Ce, Y or Zr: 2.1 times as large on 5 values (mark 20%); the changes are 46% off; 2 of 2 go the right way. This missed our marks. A remanent value counts only the part of a film that is polar and switches.", "The steepest slope of a uniform reversal's energy against its polarisation, on the route where it's least, against the coercive fields along c of (111) HfO2 films with Ce, Y or Zr: 7.7 times as large on 5 values (mark 50%). This missed our marks. Films switch by nuclei and moving walls.", "Barriers have no measured values. Other dopants weren't checked, nor the effects of vacancies or strain.", "VASP's r²SCAN+rVV10 differs by 4% on 22 barriers (of 74 meV per formula unit on average).", "In undoped crystals, on 24 barriers (of 106 meV per formula unit on average), the differences from the RPA are 5% for r²SCAN+rVV10, 7% for r²SCAN, 5% for PBEsol, 9% for LDA and 12% for HSE06.", "The free path is searched twice, the second time harder, and the lower sound one is kept. ", "Our DFT code warns that the Berry phases' mesh is coarse, but 2×2×4 k-points changed 15 polarisations by 0.3% at most.", "Another quasi-random arrangement of the dopants changed 48 uniform barriers by 11% on average, and 37 meV per formula unit at most."], "starting_state": {"r²SCAN+rVV10": {"a_b_c_A": [5.26, 5.051, 5.073], "volume_per_cation_site_A3": 33.69, "by_element": {"Zr": {"coordination": 6.8, "bond_A": 2.146, "bader_charge_e": 2.69}, "Hf": {"coordination": 6.8, "bond_A": 2.134, "bader_charge_e": 2.73}, "O": {"coordination": 3.4, "bond_A": 2.142, "bader_charge_e": -1.35}}, "mean_anion_shifts_from_fluorite_A": {"tetragonal_along_a": 0.356, "polar_along_c": 0.288, "antipolar_along_c": 0.282}}, "gap_eV": {"r²SCAN+rVV10": 4.51, "HSE06": 5.64}}, "uniform_reversal": {"by the tetragonal structure": {"motion": "The threefold oxygens go back through their fluorite sites, and the same layers end polar.", "barrier_meV_per_formula_unit": {"r²SCAN+rVV10": 52.0, "r²SCAN": 50.8, "PBEsol": 50.2, "LDA": 47.8, "HSE06": 49.9}, "polarisation_uC_per_cm2": {"r²SCAN+rVV10": 53.8, "r²SCAN": 51.9, "PBEsol": 54.5, "LDA": 56.6}, "steepest_slope_as_a_field_there_and_back_MV_per_cm": {"r²SCAN+rVV10": [13.0, 13.0], "r²SCAN": [12.5, 12.5], "PBEsol": [12.5, 12.5], "LDA": [12.9, 12.9]}, "reversed_state's_energy_meV_per_formula_unit": {"r²SCAN+rVV10": -0.1, "r²SCAN": -0.1, "PBEsol": -0.1, "LDA": -0.1}, "r²SCAN+rVV10": {"tetragonal_minimum": "yes", "anions'_mean_travel_against_the_cations_A": 0.575, "effective_charge_of_an_anion_over_that_travel_e": -1.96, "images": {"charge_switched_uC_per_cm2": [0.0, 7.4, 14.3, 21.6, 30.3, 39.8, 53.8, 67.9, 77.3, 85.9, 93.2, 100.1, 107.5], "energy_meV_per_formula_unit": [0.0, 7.8, 25.3, 43.3, 52.0, 47.2, 40.3, 47.1, 51.9, 43.2, 25.3, 7.8, -0.1], "largest_force_left_eV_per_A": 0.04}}, "top": {"r²SCAN+rVV10": {"a_b_c_A": [5.23, 5.079, 5.086], "volume_per_cation_site_A3": 33.77, "by_element": {"Zr": {"coordination": 6.4, "bond_A": 2.138, "bader_charge_e": 2.7}, "Hf": {"coordination": 6.2, "bond_A": 2.121, "bader_charge_e": 2.73}, "O": {"coordination": 3.2, "bond_A": 2.134, "bader_charge_e": -1.35}}, "mean_anion_shifts_from_fluorite_A": {"tetragonal_along_a": 0.301, "polar_along_c": 0.117, "antipolar_along_c": 0.082}}, "gap_eV": {"r²SCAN+rVV10": 4.76, "HSE06": 5.9}}}, "with the layers changing roles": {"motion": "The spacer layers turn polar as the polar ones turn into spacers. Halfway is the Pbcn structure, or the tetragonal one where the antipolar shift vanishes.", "barrier_meV_per_formula_unit": {"r²SCAN+rVV10": 103.3, "r²SCAN": 74.5, "PBEsol": 102.6, "HSE06": 56.6}, "HSE06_along_the_band": {"about": "The r²SCAN+rVV10 top is image 4, where the start is 0. HSE06 was run on each inner image whose r²SCAN+rVV10 energy over the start is positive and exceeds 80% of HSE06's at that top, and its highest counts as its top. Its own path wasn't relaxed.", "energy_by_image_meV_per_formula_unit": {"2": 35.7, "3": 56.3, "4": 51.8, "5": 40.0, "6": 30.8, "7": 39.9, "8": 51.6, "9": 56.6, "10": 35.8}}, "another_way": "In r²SCAN+rVV10 this band keeps an antipolar shift halfway, as the Pbcn structure does. A second band to the same state, begun by the tetragonal structure, has a barrier of 52.0 meV per formula unit. So this route's other values aren't for the lowest way to that state.", "polarisation_uC_per_cm2": {"r²SCAN+rVV10": 53.8, "r²SCAN": 51.9, "PBEsol": 54.5, "LDA": 56.6}, "steepest_slope_as_a_field_there_and_back_MV_per_cm": {"r²SCAN+rVV10": [17.4, 17.3], "r²SCAN": [14.0, 14.1], "PBEsol": [17.1, 17.0]}, "reversed_state's_energy_meV_per_formula_unit": {"r²SCAN+rVV10": 0.0, "r²SCAN": 0.0, "PBEsol": 0.0, "LDA": 0.0}, "no_field": "In LDA the band takes another way, or is too irregular for one.", "antipolar_shift_near_halfway_A": {"r²SCAN+rVV10": 0.37, "r²SCAN": 0.39, "PBEsol": 0.37, "LDA": 0.0}, "r²SCAN+rVV10": {"anions'_mean_travel_against_the_cations_A": 0.576, "effective_charge_of_an_anion_over_that_travel_e": -1.96, "images": {"charge_switched_uC_per_cm2": [0.0, 11.0, 23.1, 34.2, 45.2, 50.5, 53.7, 57.0, 61.7, 72.9, 84.2, 96.5, 107.5], "energy_meV_per_formula_unit": [0.0, 14.9, 54.9, 90.5, 103.6, 101.4, 99.6, 101.4, 103.5, 90.9, 54.8, 14.9, 0.0], "largest_force_left_eV_per_A": 0.05}}, "top": {"r²SCAN+rVV10": {"a_b_c_A": [5.568, 5.025, 5.158], "volume_per_cation_site_A3": 36.08, "by_element": {"Zr": {"coordination": 5.7, "bond_A": 2.097, "bader_charge_e": 2.7}, "Hf": {"coordination": 5.8, "bond_A": 2.082, "bader_charge_e": 2.73}, "O": {"coordination": 2.9, "bond_A": 2.093, "bader_charge_e": -1.35}}, "mean_anion_shifts_from_fluorite_A": {"tetragonal_along_a": 0.499, "polar_along_c": 0.053, "antipolar_along_c": 0.315}}, "gap_eV": {"r²SCAN+rVV10": 5.18, "HSE06": 6.34}}}, "across the cation planes": {"motion": "The threefold oxygens go on through a plane of cations, by the Pbcm structure. That moves charge the opposite way to the other two routes.", "barrier_meV_per_formula_unit": {"r²SCAN+rVV10": 138.9, "r²SCAN": 152.3, "PBEsol": 143.8, "LDA": 139.7, "HSE06": 172.8}, "polarisation_uC_per_cm2": {"r²SCAN+rVV10": 66.9, "r²SCAN": 68.1, "PBEsol": 66.6, "LDA": 66.4}, "steepest_slope_as_a_field_there_and_back_MV_per_cm": {"r²SCAN+rVV10": [14.6, 14.6], "r²SCAN": [15.6, 15.6], "PBEsol": [15.3, 15.3], "LDA": [15.3, 15.3]}, "reversed_state's_energy_meV_per_formula_unit": {"r²SCAN+rVV10": -0.1, "r²SCAN": -0.1, "PBEsol": -0.1, "LDA": -0.1}, "r²SCAN+rVV10": {"anions'_mean_travel_against_the_cations_A": 0.693, "effective_charge_of_an_anion_over_that_travel_e": -2.03, "images": {"charge_switched_uC_per_cm2": [0.0, 8.2, 18.7, 33.0, 49.5, 66.8, 84.2, 100.8, 114.9, 125.5, 133.7], "energy_meV_per_formula_unit": [0.0, 8.1, 34.2, 77.5, 120.8, 138.7, 120.7, 77.4, 34.2, 8.1, -0.1], "largest_force_left_eV_per_A": 0.04}}, "top": {"r²SCAN+rVV10": {"a_b_c_A": [5.29, 5.002, 4.963], "volume_per_cation_site_A3": 32.83, "by_element": {"Zr": {"coordination": 6.1, "bond_A": 2.126, "bader_charge_e": 2.68}, "Hf": {"coordination": 6.1, "bond_A": 2.112, "bader_charge_e": 2.72}, "O": {"coordination": 3.0, "bond_A": 2.108, "bader_charge_e": -1.34}}, "mean_anion_shifts_from_fluorite_A": {"tetragonal_along_a": 0.371, "polar_along_c": 0.62, "antipolar_along_c": 0.62}}, "gap_eV": {"r²SCAN+rVV10": 4.56, "HSE06": 5.56}}}}, "easiest_uniform_route": {"r²SCAN+rVV10": "by the tetragonal structure or with the layers changing roles (within 2 meV)", "note": "r²SCAN+rVV10 counts the second band with the layers changing roles. The other methods have only the first bands."}, "lowest_free_path_found": {"search": "PET-MAD relaxed 14 paths, towards 3 reversed states. The one that was kept, by its r²SCAN+rVV10 top, began as the route by the tetragonal structure, taken as a moving front. It has 3 high summits in PET-MAD, of which r²SCAN+rVV10 refined 3. No path began from the second, lower band with the layers changing roles, which might have led to a lower one.", "barrier_meV_per_formula_unit": {"r²SCAN+rVV10": 49.2, "r²SCAN": 48.8, "PBEsol": 47.5, "LDA": 42.3, "HSE06": 49.0}, "r²SCAN+rVV10": {"barrier_eV_per_cell": 1.57, "barrier_over_the_lowest_uniform_one": 0.95, "rows_of_oxygen_at_the_top": {"under a fifth of the way": 0, "on their way": 8, "over four fifths of the way": 0}}, "top": {"r²SCAN+rVV10": {"a_b_c_A": [5.224, 5.078, 5.084], "volume_per_cation_site_A3": 33.72, "by_element": {"Zr": {"coordination": 6.4, "bond_A": 2.144, "bader_charge_e": 2.7}, "Hf": {"coordination": 6.3, "bond_A": 2.119, "bader_charge_e": 2.73}, "O": {"coordination": 3.2, "bond_A": 2.137, "bader_charge_e": -1.35}}, "mean_anion_shifts_from_fluorite_A": {"tetragonal_along_a": 0.296, "polar_along_c": -0.105, "antipolar_along_c": -0.07}}, "gap_eV": {"r²SCAN+rVV10": 4.66, "HSE06": 5.8}}}, "changes": {"from": "HfO2 with Zr on 75% of the cation sites, stress-free", "the barrier to uniform reversal by the tetragonal structure, in meV per formula unit": {"r²SCAN+rVV10": 0.4, "r²SCAN": 0.4, "PBEsol": 0.3, "LDA": 0.5, "HSE06": 0.1, "methods_agree_on_the_sign": "too close to tell"}, "the barrier to uniform reversal with the layers changing roles, in meV per formula unit": {"r²SCAN+rVV10": 0.2, "r²SCAN": 0.2, "PBEsol": 0.2, "HSE06": 0.2, "methods_agree_on_the_sign": "too close to tell among these, but there is no value in LDA", "note": "The other case's record lists a doubt on this."}, "the barrier to uniform reversal across the cation planes, in meV per formula unit": {"r²SCAN+rVV10": 0.6, "r²SCAN": 0.6, "PBEsol": 0.5, "LDA": 0.5, "HSE06": 0.3, "methods_agree_on_the_sign": "too close to tell"}, "the barrier on the lowest free path found, in meV per formula unit": {"r²SCAN+rVV10": -2.1, "r²SCAN": -1.4, "PBEsol": -2.2, "LDA": -4.6, "HSE06": -0.5, "methods_agree_on_the_sign": "too close to tell"}, "the polarisation that reverses by the tetragonal structure, in μC/cm²": {"r²SCAN+rVV10": 0.1, "r²SCAN": 0.0, "PBEsol": 0.0, "LDA": 0.0, "methods_agree_on_the_sign": "too close to tell"}, "the polarisation that reverses across the cation planes, in μC/cm²": {"r²SCAN+rVV10": 0.0, "r²SCAN": 0.0, "PBEsol": 0.0, "LDA": 0.0, "methods_agree_on_the_sign": "too close to tell"}}, "r²SCAN+rVV10_structure_at_the_top_by_the_tetragonal_structure": {"cell_A": [[10.46, 0.0, 0.0], [0.0, 10.158, 0.0], [0.0, 0.0, 10.171]], "fractional_positions": {"Zr": "0.0056 0.0022 0.0116; 0.0056 0.0022 0.5116; 0.9943 0.2477 0.2616; 0.9943 0.2477 0.7616; 0.0059 0.5035 0.0111; 0.0059 0.5035 0.5111; 0.2444 0.0022 0.2616; 0.2444 0.0022 0.7616; 0.2557 0.2477 0.0116; 0.2557 0.2477 0.5116; 0.2440 0.5035 0.2611; 0.2440 0.5035 0.7611; 0.5056 0.0022 0.0116; 0.5056 0.0022 0.5116; 0.4943 0.2477 0.2616; 0.4943 0.2477 0.7616; 0.5059 0.5035 0.0111; 0.5059 0.5035 0.5111; 0.7444 0.0022 0.2616; 0.7444 0.0022 0.7616; 0.7557 0.2477 0.0116; 0.7557 0.2477 0.5116; 0.7440 0.5035 0.2611; 0.7440 0.5035 0.7611", "Hf": "0.9935 0.7475 0.2606; 0.9935 0.7475 0.7606; 0.2565 0.7475 0.0106; 0.2565 0.7475 0.5106; 0.4935 0.7475 0.2606; 0.4935 0.7475 0.7606; 0.7565 0.7475 0.0106; 0.7565 0.7475 0.5106", "O": "0.1472 0.1323 0.1397; 0.1028 0.1322 0.3897; 0.1472 0.1323 0.6397; 0.1028 0.1322 0.8897; 0.0899 0.3883 0.1563; 0.1600 0.3883 0.4063; 0.0899 0.3883 0.6563; 0.1600 0.3883 0.9063; 0.1474 0.6342 0.1388; 0.1026 0.6342 0.3887; 0.1474 0.6342 0.6388; 0.1026 0.6342 0.8888; 0.0889 0.8873 0.1571; 0.1611 0.8873 0.4072; 0.0889 0.8873 0.6571; 0.1611 0.8873 0.9072; 0.3971 0.1178 0.1401; 0.3529 0.1178 0.3901; 0.3971 0.1178 0.6401; 0.3529 0.1178 0.8901; 0.3400 0.3635 0.1556; 0.4100 0.3635 0.4056; 0.3400 0.3635 0.6556; 0.4100 0.3635 0.9056; 0.3973 0.6186 0.1401; 0.3527 0.6186 0.3901; 0.3973 0.6186 0.6401; 0.3527 0.6186 0.8901; 0.3397 0.8622 0.1543; 0.4103 0.8622 0.4043; 0.3397 0.8622 0.6543; 0.4103 0.8622 0.9043; 0.6472 0.1323 0.1397; 0.6028 0.1322 0.3897; 0.6472 0.1323 0.6397; 0.6028 0.1322 0.8897; 0.5899 0.3883 0.1563; 0.6600 0.3883 0.4063; 0.5899 0.3883 0.6563; 0.6600 0.3883 0.9063; 0.6474 0.6342 0.1388; 0.6026 0.6342 0.3888; 0.6474 0.6342 0.6388; 0.6026 0.6342 0.8888; 0.5889 0.8873 0.1571; 0.6611 0.8873 0.4072; 0.5889 0.8873 0.6571; 0.6611 0.8873 0.9072; 0.8971 0.1178 0.1401; 0.8529 0.1178 0.3901; 0.8971 0.1178 0.6401; 0.8529 0.1178 0.8901; 0.8400 0.3635 0.1556; 0.9100 0.3635 0.4056; 0.8400 0.3635 0.6556; 0.9100 0.3635 0.9056; 0.8973 0.6185 0.1401; 0.8527 0.6186 0.3901; 0.8973 0.6185 0.6401; 0.8527 0.6186 0.8901; 0.8397 0.8622 0.1544; 0.9103 0.8622 0.4044; 0.8397 0.8622 0.6544; 0.9103 0.8622 0.9044"}}, "notes_on_the_results": {"doubts": ["In LDA the band with the layers changing roles settled on another way than in r²SCAN+rVV10, so its top (47.8 meV per formula unit) isn't counted as this route's barrier."]}, "run_times": ["tighter r²SCAN+rVV10 relaxations of the phases in our DFT code, 5 runs (96 atoms): 52 to 75 s each on 8 vCPUs (AMD EPYC, Intel Xeon).", "one route's r²SCAN+rVV10 relaxations and elastic bands in our DFT code, with starts and steps from PET-MAD, 4 runs (96 atoms): 713 to 1,543 s each on 8 vCPUs (Intel Xeon).", "a search for paths with PET-MAD, and its r²SCAN+rVV10 saddles in our DFT code, 2 runs (96 atoms): 782 to 1,206 s each on 16 vCPUs (AMD EPYC, Intel Xeon).", "r²SCAN+rVV10 single points in our DFT code, with a search for lower electronic states and Bader charges (96 atoms): 2,684 s on 8 vCPUs (Intel Xeon).", "the phases, bands and saddle relaxed again in r²SCAN, in our DFT code, with steps from PET-MAD (96 atoms): 5,406 s on 8 vCPUs (Intel Xeon).", "tighter r²SCAN relaxations of the phases in our DFT code (96 atoms): 357 s on 8 vCPUs (Intel Xeon).", "r²SCAN single points in our DFT code, with a search for lower electronic states (96 atoms): 935 s on 8 vCPUs (Intel Xeon).", "the phases, bands and saddle relaxed again in PBEsol, in our DFT code, with steps from PET-MAD (96 atoms): 1,766 s on 8 vCPUs (Intel Xeon).", "tighter PBEsol relaxations of the phases in our DFT code (96 atoms): 246 s on 8 vCPUs (AMD EPYC).", "PBEsol single points in our DFT code, with a search for lower electronic states (96 atoms): 193 s on 8 vCPUs (Intel Xeon).", "the phases, bands and saddle relaxed again in LDA, in our DFT code, with steps from PET-MAD (96 atoms): 5,934 s on 8 vCPUs (Intel Xeon).", "tighter LDA relaxations of the phases in our DFT code (96 atoms): 298 s on 8 vCPUs (Intel Xeon).", "LDA single points in our DFT code, with a search for lower electronic states (96 atoms): 134 s on 8 vCPUs (AMD EPYC).", "HSE06 single points in our DFT code, with a search for lower electronic states (96 atoms): 5,777 s on 16 vCPUs (Intel Xeon).", "r²SCAN+rVV10 single points in our DFT code, with a search for lower electronic states and Berry phases (96 atoms): 2,534 s on 8 vCPUs (AMD EPYC).", "r²SCAN single points in our DFT code, with a search for lower electronic states and Berry phases (96 atoms): 2,295 s on 8 vCPUs (Intel Xeon).", "PBEsol single points in our DFT code, with a search for lower electronic states and Berry phases (96 atoms): 555 s on 8 vCPUs (AMD EPYC).", "LDA single points in our DFT code, with a search for lower electronic states and Berry phases (96 atoms): 1,170 s on 8 vCPUs (Intel Xeon).", "r²SCAN+rVV10 single points in our DFT code, with a search for lower electronic states (96 atoms): 404 s on 8 vCPUs (Intel Xeon).", "HSE06 single points in our DFT code, with a search for lower electronic states (96 atoms): 77 s on one H100."]}